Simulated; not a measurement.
{"formula": "CsTbCdTe3", "space_group": "Cmcm", "property": "band gap", "method": {"name": "HSE06, without phonons or spin–orbit coupling, but for the values that name the coupling", "program": "our DFT code", "known_error": "In our tests on six semiconductors with 4f electrons in the core, HSE06's gap was narrower than the measured one, mostly an edge of absorption, by 0.35 eV on average and by up to 0.6."}, "notes": ["Real 4f levels can lie within the gap, and absorb light below it.", "Coordinates of k are in the reciprocal axes of the conventional cell.", "The remaining notes are on the crystal's structure and ground state.", "Tb is calculated as trivalent, with its 4f electrons held in the core, so their moment and levels are left out. Its PAW file is pslibrary's, regenerated with an added f projector that was set by agreement with VASP.", "The ground state's values with spin–orbit coupling are our DFT code's without it, plus the changes that VASP finds in r²SCAN, since our DFT code can't add it with our PAW files that hold 4f electrons in the core."], "caution": "The crystal's structure or ground state is in some doubt; see the notes after the results.", "structure": {"cell": {"a": 4.502, "b": 16.719, "c": 11.79}, "sites": [["Cs", "4c", 0, 0.2516, 0.25], ["Tb", "4a", 0, 0, 0], ["Cd", "4c", 0, 0.541, 0.25], ["Te", "4c", 0, 0.9357, 0.25], ["Te", "8f", 0, 0.3748, 0.5459]], "relaxed_in": "r²SCAN+rVV10", "starting_structure": "a measured one from the Crystallography Open Database"}, "values": {"band_gap_eV": 2.18, "gap_type": "indirect", "valence_top_at": "Γ", "conduction_bottom_at": "zone-boundary point k = (0, 1, 0)", "least_direct_gap_eV": 2.25, "least_direct_gap_at": "Γ", "band_gap_with_spin_orbit_eV": 1.93, "least_direct_gap_with_spin_orbit_eV": 2.0}, "ground_state": {"method": "r²SCAN+rVV10", "program": "our DFT code", "energy_above_hull_meV_per_atom": 0, "band_gap_eV": 1.81, "band_gap_with_spin_orbit_eV": 1.56, "magnetic_order_without_4f_moments": "none"}, "notes_on_the_results": {"notes": ["The gap with spin–orbit coupling is HSE06's, less the 0.25 eV that the coupling takes from the gap in VASP's r²SCAN on this structure. That is only an estimate, and may be too wide, since VASP's band edges weren't searched for. The least direct gap with it is estimated in the same way. The coupling can't be added in our DFT code, since our PAW files with 4f electrons in the core are only scalar-relativistic.", "The remaining notes are on the crystal's structure and ground state.", "The ground state's band edges weren't searched for again with spin–orbit coupling, so its gap with that may be too wide."]}, "run_times": {"this_property": ["Our DFT code, HSE06 single point with band energies (12 atoms, 24 k-points, bands at 3 k-points): 7.8 min on 16 vCPUs (AMD EPYC)."]}}